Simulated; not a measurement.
{"formula": "Y4P2Se", "space_group": "R-3m", "property": "relaxed structure and formation energy", "method": {"name": "r²SCAN+rVV10", "program": "dft", "known_error": "On layered crystals in our tests, it missed measured formation enthalpies by 0.08 eV per atom and volumes by 1.9% on average. Its competing phases and elements may have used any of our builds. Put on one zero, their energies agreed within 0.13 meV per atom in nine of ten, but about one magnetic run in fifty ended in another state."}, "notes": ["A learned potential took the relaxation's first steps, and DFT finished it. No distortion of lower symmetry was looked for, except any that an order of spins or orbitals brings, so the crystal may be unstable against one.", "The hull is built from a list of measured and predicted phases of these elements, in the same method. Most of those were relaxed by a learned potential and then loosely by DFT, which in a few left the potential's cell as it was.", "In our tests the cohesive energies of 22 transition metals missed by 0.4 eV per atom on average, and a compound carries its elements' errors in proportion.", "The states at the Fermi level are averaged over about 0.1 eV.", "A label such as Y1 counts that element's sites, in the structure's order.", "The formation energy is relative to hcp Y (ferromagnetic in r²SCAN+rVV10, unlike the real metal; the moments lower that metal by about 40 meV per Y atom), black P (measured enthalpies usually start from red P or else from white P, which lies higher) and trigonal Se.", "Our list of phases has no other structure of this formula, so none was compared.", "r²SCAN+rVV10 can give a metal moments that are too large, or that the real one lacks, and can choose the wrong order."], "structure": {"cell": {"a": 3.962, "c": 38.862}, "sites": [["Y", "6c", 0, 0, 0.1273], ["Y", "6c", 0, 0, 0.2864], ["P", "6c", 0, 0, 0.4199], ["Se", "3a", 0, 0, 0]], "relaxed_in": "r²SCAN+rVV10", "before_relaxation": {"source": "a calculated one from the Alexandria database", "space_group": "R-3m", "cell": {"a": 3.975, "c": 39.165}, "sites": [["Y", "6c", 0, 0, 0.127], ["Y", "6c", 0, 0, 0.2863], ["P", "6c", 0, 0, 0.42], ["Se", "3a", 0, 0, 0]]}}, "values": {"formation_energy_eV_per_atom": -1.698, "energy_above_hull_meV_per_atom": 41, "cohesive_energy_eV_per_atom": 5.58, "band_gap_eV": 0.0, "states_at_fermi_level_per_eV_per_atom": 0.38, "unenhanced_sommerfeld_coefficient_mJ_per_K2_per_mol_of_atoms": 0.9, "density_g_per_cm3": 4.68, "volume_Å3_per_atom": 25.16, "magnetic_order": "antiferromagnetic", "kind_of_order_is_decided_in_this_method": true, "net_moment_μB_per_formula_unit": 0.0, "dimensions_of_bonding": 2, "is_polar": false, "nearest_neighbours_Å": {"Y–P": 2.76, "Y–Se": 2.93}, "neighbours": {"Y1": "3 P at 2.78 Å [YP₃, with angles of 91°]", "Y2": "3 P at 2.76 Å and 3 Se at 2.93 Å [YP₃Se₃ octahedron, angles 85 to 92°]", "P": "6 Y (3 at 2.76 and 3 at 2.78 Å)", "Se": "6 Y at 2.93 Å"}, "shortest_distances_of_other_pairs_Å": {"Y–Y": 3.82}, "lowest_mixture_of_other_formulas": [{"formula": "Y3P2Se", "space_group": "P-3m1", "share_of_atoms": 0.857, "formation_energy_eV_per_atom": -2.029, "structure_is_from": "OQMD"}, {"formula": "Y", "share_of_atoms": 0.143}], "energy_above_that_mixture_meV_per_atom": 41}, "notes_on_the_results": {"notes": ["Through its 3 P, Y1 shares edges with 3 Y, and corners with 9 Y (Y–P–Y 91 to 179°). Through its 3 P and 3 Se, Y2 shares edges with 12 Y, and corners with 6 Y (Y–P/Se–Y 179 to 180°).", "The strongest bonds, judged by their lengths, form layers, and the shortest contact between those is Y–Y at 3.82 Å."]}, "run_times": {"relaxation_and_ground_state": ["The learned potential PET-MAD, first guess at the structure, which DFT may not use (7 atoms): 17 s on 4 vCPUs (AMD EPYC).", "r²SCAN+rVV10 single point, 6 runs (7 atoms): from 7 s (256 k-points, light settings) to 19 s (256 k-points, spin-polarised, light settings) on 4 vCPUs (AMD EPYC), summing to 81 s.", "r²SCAN+rVV10 single point, 9 runs (spin-polarised): from 6 s (7 atoms, 392 k-points, light settings) to 32 s (14 atoms, 196 k-points, light settings) on 16 vCPUs (AMD EPYC), summing to 2.5 min.", "r²SCAN+rVV10 relaxation, 2 runs (spin-polarised, 5 steps): 14 s (7 atoms, 256 k-points) and 21 s (14 atoms, 121 k-points) on 16 vCPUs (AMD EPYC).", "r²SCAN+rVV10 single point with band energies (14 atoms, 361 k-points, bands at 72 k-points, spin-polarised): 31 s on 16 vCPUs (AMD EPYC).", "Together these used 64 vCPU-minutes."]}}